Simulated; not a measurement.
{"property": "cleavage", "host": "Pd2Al3", "host_structure": "D5₁₃", "plane": "(0 0 0 1)", "series": ["The cleavage of D5₁₃ Pd2Al3", "The cleavage of D5₁₃ crystals on (0 0 0 1)"], "definition": "The work of separation is the energy to part the crystal at a cut, per unit area, and so is the sum of the two new faces' energies. The rigid one moves the two sides apart with no atom relaxed, and the traction is its slope with the opening. The cut is the one with the lowest relaxed work that was found in the plane's own cell, and the lowest work also counts any wider cell that was searched. Griffith's toughness is the stress intensity at which a sharp mode-I crack on this plane releases the lowest work, by anisotropic elasticity in plane strain. It is given as a range over the directions of the crack's front. It leaves out lattice trapping and plastic flow, so a ductile metal's real toughness is far higher. The z axis is the plane's normal, so a slab's upper face is (0 0 0 1).", "method": "r²SCAN in VASP 6.6.1 (a patched build), on 15 atoms that are 15.5 Å thick, in a cell of 4.21 × 4.21 Å at 60°, with about 12.5 Å of vacuum once they're apart. The learned potential PET-MAD ranked 9 cuts of the plane's own cell, and searched the lowest for other forms, in 160 relaxations from shakes and bursts of heat. It searched 1 doubled cell and the 2×2 one likewise, for reconstructions and stepped cuts, in 870 more. r²SCAN then relaxed the starts that are listed, and every value and structure here is DFT's. No atom was added or removed, and a reconstruction of a longer period would be missed. Proposed forms in which a layer peels off were left out, since in a metastable crystal they begin another phase. So were clean faces on which the search's heat or hard shakes had put an atom on another element's site, or sunk one metal below another, which takes diffusion. The slab's middle, with 5 of its atoms, was held as in the crystal. The rest was relaxed on 36 k-points, and the energy is on 100 k-points, with Methfessel–Paxton smearing of 0.2 eV and, where its faces differ, a dipole correction. A relaxation had that only if the slab has a gap and its two vacuum levels differ by over 1 eV. The closed cell has the same points in the plane, and its cut was opened by lengthening its third vector, with fewer points along that as it opens, which can move the curve's tail by up to 3% of the work. All values are from plane waves to 600 eV and the PAW datasets Pd_sv_GW and Al. Stresses were corrected for the basis's Pulay stress. Moments, parallel on each face, were tried on any d elements among the atoms that lose bonds. A magnetic state is given if it's over 4 meV lower, so where moments are just setting in, a traction can be too high by a few per cent of the peak. PBEsol, RPBE and r²SCAN+rVV10 repeated the key energies, and the traction at r²SCAN's peak, as single points on its structures, strained to their own lattices, but for r²SCAN+rVV10, which is on r²SCAN's. The other functionals had the starting moments of r²SCAN's magnetic states, and tried no others. Bader's charges are from critic2. Neighbours are listed out to 3.08 Å, or to 1.22 times the nearest one's distance if that is more, and gaps are those on the k-mesh. There is no spin–orbit coupling, zero-point motion or temperature.", "known_errors": "The main method missed its check against published measurements, most of them taken from abstracts or at second hand: Griffith's toughness was off by 64% (1.3 MPa√m) at the median of 12 measured planes of metallic crystals, and too low in 9, as plastic flow adds to the real one, and the order was right in 60% of the pairs whose measurements differ by over 30%. The plane of lowest toughness was one that is seen to cleave most readily in 36 of 47 crystals. In a sample of planes, a finer k-mesh or a thicker slab moved the work by under 1%, but by 3% where a face reconstructs deeply. Single points in a second code, our DFT code, on the same structures gave most works within 2%, and all within about 4%. With dispersion a slab still attracts its images: twice the vacuum raised such functionals' works by up to 0.013 J/m², which is 3% of a layered crystal's. A harder search of the wider cells was then added wherever a wider form competes, except in metallic elements, but such a plane may have a still lower one. The traction is that of the cut of the lowest rigid work, and on the learned potential another cut's peak is over 10% lower in 4% of planes.", "rigid_work_of_separation_J_per_m2": {"r2SCAN": 3.33, "PBEsol": 3.29, "RPBE": 2.76, "r2SCAN+rVV10": 3.69}, "relaxed_work_of_separation_J_per_m2": {"r2SCAN": 3.18, "PBEsol": 3.19, "RPBE": 2.63, "r2SCAN+rVV10": 3.56}, "agreement_on_the_lowest_work": "The methods span 0.93 J/m², or 30% of their mean size.", "peak_traction_GPa": {"r2SCAN": 21.4, "PBEsol": 20.9, "RPBE": 18.4, "r2SCAN+rVV10": 22.1}, "agreement_on_the_traction": "The methods span 3.7 GPa, or 18% of their mean size.", "opening_at_the_peak_r2SCAN_ang": 0.6, "Griffith_toughness_r2SCAN_MPa_sqrt_m": [0.85, 0.85], "stiffness_along_the_normal_r2SCAN_GPa": 285, "cut": {"bonds_broken_in_the_cell": "2 Pd–Al of 2.52 Å, 3 Al–Al of 2.86 Å", "outermost_atoms": "1 Al on both faces", "gap_between_its_atomic_planes_ang": 1.5, "bonds_broken_per_nm2": 32.5, "rigid_work_per_broken_bond_r2SCAN_eV": 0.64}, "perfect_crystal_r2SCAN": {"space_group": "P-3m1 (164)", "conventional_cell_to_which_the_indices_refer": {"a_ang": 4.214, "c_ang": 5.16, "gamma": 120.0}, "atoms": [{"element": "Al", "neighbours_ang": "1 Pd at 2.521, 4 Pd at 2.638, 3 Al at 2.860, 3 Al at 3.043", "bader_charge_e": 1.74}, {"element": "Pd", "neighbours_ang": "1 Al at 2.521, 3 Al at 2.565, 4 Al at 2.638, 3 Pd at 2.924", "bader_charge_e": -2.62}, {"element": "Al", "neighbours_ang": "6 Pd at 2.565, 6 Al at 3.043", "bader_charge_e": 1.77}]}, "starts_on_the_coarser_mesh_r2SCAN": [{"start": "the rigid cut", "work_J_per_m2": 3.18, "ended": "as the one given"}, {"start": "the rigid cut", "cut": {"bonds_broken_in_the_cell": "3 Pd–Al of 2.56 Å, 2 Pd–Al of 2.64 Å, 3 Pd–Pd of 2.92 Å, 3 Al–Al of 3.04 Å", "outermost_atoms": "1 Al on the upper face and 1 Pd on the lower", "gap_between_its_atomic_planes_ang": 0.81}, "work_J_per_m2": 3.87}, {"start": "the rigid cut", "cut": {"bonds_broken_in_the_cell": "1 Pd–Al of 2.52 Å, 3 Pd–Al of 2.56 Å, 4 Pd–Al of 2.64 Å, 3 Al–Al of 2.86 Å, 3 Pd–Pd of 2.92 Å, 6 Al–Al of 3.04 Å", "outermost_atoms": "1 Al on both faces", "shape": "the sides interlock by 1.83 Å"}, "work_J_per_m2": 6.59}, {"start": "the potential's lowest", "cut": {"bonds_broken_in_the_cell": "3 Pd–Al of 2.56 Å, 2 Pd–Al of 2.64 Å, 3 Pd–Pd of 2.92 Å, 3 Al–Al of 3.04 Å", "outermost_atoms": "1 Al on the upper face and 1 Pd on the lower", "gap_between_its_atomic_planes_ang": 0.81}, "work_J_per_m2": 3.47}, {"start": "the potential's lowest", "cut": {"bonds_broken_in_the_cell": "3 Pd–Al of 2.56 Å, 2 Pd–Al of 2.64 Å, 3 Pd–Pd of 2.92 Å, 3 Al–Al of 3.04 Å", "outermost_atoms": "1 Al on the upper face and 1 Pd on the lower", "gap_between_its_atomic_planes_ang": 0.81}, "work_J_per_m2": 4.49}, {"start": "a shake of the best", "work_J_per_m2": 3.18}], "relaxed_slab_r2SCAN": {"work_function_eV": 4.39, "outermost_atoms_of_either_face": [{"element": "Al", "depth_ang": 0.0, "moved_outwards_ang": -0.1, "moved_sideways_ang": 0.0, "neighbours_ang": "4 Pd at 2.582, 3 Al at 2.930", "bader_charge_e": 1.34}, {"element": "Pd", "depth_ang": 0.87, "moved_outwards_ang": 0.05, "moved_sideways_ang": 0.0, "neighbours_ang": "3 Al at 2.551, 3 Al at 2.583, 1 Al at 2.653, 3 Pd at 2.975", "bader_charge_e": -2.32}, {"element": "Al", "depth_ang": 1.63, "moved_outwards_ang": 0.1, "moved_sideways_ang": 0.0, "neighbours_ang": "3 Pd at 2.551, 3 Pd at 2.610, 3 Al at 2.930, 3 Al at 3.079", "bader_charge_e": 1.72}], "structure": {"cell_ang": [[4.214, 0.0, 0.0], [2.107, 3.65, 0.0], [0.0, 0.0, 26.5]], "atoms_ang": ["Al -2.107 -1.217 6.347", "Pd -2.107 1.217 7.214", "Al 0.000 0.000 7.980", "Pd -2.107 -1.217 8.926", "Al -2.107 1.217 9.867", "Al -2.107 -1.217 11.410", "Pd -2.107 1.217 12.427", "Al 0.000 0.000 13.238", "Pd -2.107 -1.217 14.050", "Al -2.107 1.217 15.067", "Al -2.107 -1.217 16.610", "Pd -2.107 1.217 17.551", "Al 0.000 0.000 18.497", "Pd -2.107 -1.217 19.262", "Al -2.107 1.217 20.130"]}}, "run_times": ["r²SCAN relaxation of the crystal, in VASP (5 atoms): 465 s on 32 vCPUs (Intel Xeon).", "a search of cuts and their faces on the learned potential PET-MAD (15 atoms): 254 s on 16 vCPUs (Intel Xeon).", "r²SCAN relaxation of a slab, in VASP, 5 runs (15 atoms): 340 to 1,579 s each on 16 vCPUs (AMD EPYC, Intel Xeon).", "r²SCAN trial of moments, in VASP (15 atoms): 440 s on 16 vCPUs (AMD EPYC).", "r²SCAN relaxation of a slab, from a shake, in VASP (15 atoms): 502 s on 16 vCPUs (AMD EPYC).", "r²SCAN single point of a slab, in VASP, 5 runs (15 atoms): 116 to 484 s each on 16 vCPUs (AMD EPYC).", "r²SCAN single point of the closed cell, in VASP (15 atoms): 173 s on 16 vCPUs (AMD EPYC).", "r²SCAN single point of a partly opened cut, in VASP, 10 runs (15 atoms): 136 to 228 s each on 16 vCPUs (AMD EPYC).", "PBEsol relaxation of the crystal, in VASP (5 atoms): 77 s on 32 vCPUs (Intel Xeon).", "PBEsol single point of the closed cell, in VASP (15 atoms): 86 s on 16 vCPUs (Intel Xeon).", "PBEsol single point of a slab, in VASP, 2 runs (15 atoms): 141 to 163 s each on 16 vCPUs (AMD EPYC, Intel Xeon).", "PBEsol single point of a partly opened cut, in VASP (15 atoms): 57 s on 16 vCPUs (AMD EPYC).", "RPBE relaxation of the crystal, in VASP (5 atoms): 69 s on 32 vCPUs (AMD EPYC).", "RPBE single point of the closed cell, in VASP (15 atoms): 54 s on 16 vCPUs (AMD EPYC).", "RPBE single point of a slab, in VASP, 2 runs (15 atoms): 92 to 143 s each on 16 vCPUs (AMD EPYC).", "RPBE single point of a partly opened cut, in VASP (15 atoms): 87 s on 16 vCPUs (AMD EPYC).", "r²SCAN+rVV10 single point of the closed cell, in VASP (15 atoms): 264 s on 16 vCPUs (AMD EPYC).", "r²SCAN+rVV10 single point of a slab, in VASP, 2 runs (15 atoms): 165 to 247 s each on 16 vCPUs (AMD EPYC).", "r²SCAN+rVV10 single point of a partly opened cut, in VASP (15 atoms): 365 s on 16 vCPUs (Intel Xeon).", "a search of faces in a wider cell on the learned potential PET-MAD, 4 runs (30 to 60 atoms): 283 to 1,827 s each on 16 vCPUs (AMD EPYC).", "r²SCAN phonons and stiffness of the unstrained crystal, in VASP (30 atoms): 3,166 s on 32 vCPUs (AMD EPYC)."]}